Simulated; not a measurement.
{"material": "KNbO₃/Ba₀.₅Ca₀.₅HfO₃ on KNbO₃(001)", "family": "junctions of perovskite oxides", "design": {"substrate": "KNbO3", "face": "001", "first": "KNbO3", "second": "Ba0.5Ca0.5HfO3"}, "junction": "KNbO₃/Ba₀.₅Ca₀.₅HfO₃ on KNbO₃(001)", "structure": "perovskite", "substrate": "KNbO₃", "face": "(001)", "method": {"program": "dft", "version": "0.2.0 for most permittivities and relaxations of superlattices", "settings": "PAW at 520 eV. Each layer is relaxed in r²SCAN as a strained bulk crystal. Its band edges are those of a dielectric-dependent hybrid, which is PBE0 with its share of exact exchange set once to the inverse of the layer's electronic permittivity in r²SCAN. r²SCAN adds the shifts from a finer k-mesh and from spin–orbit coupling. The potentials at the atoms of an r²SCAN superlattice line up the two layers, whose middles are held while the interfaces relax, and the barriers are the mean of its two interfaces'."}, "check_against_measurements": {"summary": "The barrier for holes was compared with five measured junctions (Schafranek et al., 2011; Treske et al., 2015; Baniecki et al., 2017; Kim et al., 2019; Hoffmann et al., 2026), which are too few for a verdict. Two of the five are photoemission values that their authors think 0.3 and 0.4 eV too small, and two more junctions were left out since laboratories disagree. Its mean error was 0.58 eV in a value, more than the measured values' mean size of 0.34 eV, and 0.43 eV in a change between two junctions, which beats predicting no change (0.73 eV) only through one of the five. Two barriers calculated as 1.1 eV were measured as 0.16 and 0.30 eV, and one calculated as −0.54 eV as 0.15 eV. HSE06, which hadn't been chosen beforehand, did better on the same five, with 0.37 eV in a value and 0.16 eV in a change. The barrier for electrons did worse than predicting no change, with a mean error of 1.2 eV on six junctions, whose values were derived from valence offsets and gaps, or from tunnelling fits that their authors call underestimates (Kim et al., 2017 and 2019; Cho et al., 2021). Alloys and the gaps are unchecked.", "properties": {"barrier for holes": {"bar": "missed, with too few cases, an error in a change of 0.43 eV, against a bar of 0.35 and 0.73 for predicting no change, and an error in a value of 0.58 eV, against a bar of 0.17", "least_change_taken_as_resolved": "0.75 eV"}}, "failed": {"barrier for electrons": "an error in a change of 0.83 eV, against a bar of 0.13 and 0.27 for predicting no change"}}, "warnings": "An alloy is one small ordered cell, the interfaces are undoped, and the atoms don't vibrate. Whether a layer could be grown, or would relax its strain, separate or take another structure, is untested. Each bulk layer keeps a centre of inversion, so a ferroelectric is calculated unpolarised. The superlattice's free planes can polarise. In five junctions with a titanate, barring their moves in the plane changed the r²SCAN line-up by up to 0.05 eV. Relaxed in the DFT code's r²SCAN, eleven alloys' lattice constants lay from 0.1% below to 0.8% above the interpolated ones, so an alloy's strains can be out by that much. Two B cations in equal amounts are in rock-salt order, whose gap may be far from a random alloy's. The layers share an AO plane at one interface and a BO₂ plane at the other, and the barriers are the mean of the two. Those planes leave no charge even where the cations' valences differ, so any electron gas is left out.", "definitions": "The barrier for electrons is the second layer's conduction edge less the first's, and that for holes is the first's valence edge less the second's. Of the four methods, the last is the result, and the only one that the check against measurements speaks of. The substrate only sets the lattice in the plane. Strain is positive under tension, against a lattice that in an alloy is interpolated linearly between calculated ones.", "barriers_from_the_first_layer_into_the_second_eV": {"r²SCAN": {"electrons": 2.412, "holes": -0.027}, "HSE06": {"electrons": 2.535, "holes": 0.009}, "dielectric-dependent hybrid": {"electrons": 2.69, "holes": 0.363}, "that hybrid with spin–orbit coupling": {"electrons": 2.704, "holes": 0.336}}, "calculated_alignment": "straddling (type I)", "layers": [{"material": "KNbO₃", "is_an_ordered_model_of_an_alloy": false, "strains_along_the_cell_vectors_in_the_plane_percent": [0.0, 0.0], "principal_strains_in_the_plane_percent": [0.0, 0.0], "strain_along_the_growth_percent": 0.0, "mean_bonds_A": {"Nb–O": 1.998}, "mean_B_O_B_angles_degrees": {"in the plane": 180.0, "across the plane": 180.0}, "electronic_permittivity_r2scan": 5.73, "share_of_exact_exchange": 0.174, "orbitals_of_the_edges_r2scan": {"valence": {"O 2p": 1.0}, "conduction": {"Nb 4d": 1.0}}, "gap_eV": {"r²SCAN": 1.947, "HSE06": 2.828, "dielectric-dependent hybrid": 2.934, "that hybrid with spin–orbit coupling": 2.889}, "structure_before_relaxing_A": {"symbols": ["O", "O", "O", "O", "O", "O", "O", "O", "O", "O", "O", "O", "Nb", "Nb", "Nb", "Nb", "K", "K", "K", "K"], "cell": [[5.652, 0.0, 0.0], [0.0, 5.652, 0.0], [0.0, 0.0, 7.992]], "positions": [[1.2717, 1.5543, -0.199828], [4.0977, 1.2717, 0.199828], [1.5543, 4.3803, -0.199828], [4.3803, 4.0977, 0.199828], [0.28256, 0.0, 1.998], [2.54344, 2.826, 1.998], [1.2717, 1.5543, 4.195828], [4.0977, 1.2717, 3.796172], [1.5543, 4.3803, 4.195828], [4.3803, 4.0977, 3.796172], [-0.28256, 0.0, 5.994], [3.10856, 2.826, 5.994], [0.0, 0.0, 0.0], [2.826, 2.826, 0.0], [0.0, 0.0, 3.996], [2.826, 2.826, 3.996], [2.826, 0.0, 1.998], [0.0, 2.826, 1.998], [2.826, 0.0, 5.994], [0.0, 2.826, 5.994]]}, "structure_after_relaxing_A": {"symbols": ["O", "O", "O", "O", "O", "O", "O", "O", "O", "O", "O", "O", "Nb", "Nb", "Nb", "Nb", "K", "K", "K", "K"], "cell": [[5.652, 0.0, 0.0], [0.0, 5.652, 0.0], [0.0, 0.0, 7.992261]], "positions": [[1.413109, 1.412932, 7.992041], [4.239109, 1.413068, 0.00022], [1.412891, 4.238932, 7.992041], [4.238891, 4.239068, 0.00022], [-0.000508, -0.000347, 1.998065], [2.826508, 2.825653, 1.998065], [1.413109, 1.412932, 3.99635], [4.239109, 1.413068, 3.99591], [1.412891, 4.238932, 3.99635], [4.238891, 4.239068, 3.99591], [5.652508, 0.000347, 5.994196], [2.825492, 2.826347, 5.994196], [0.0, -0.0, 0.0], [2.826, 2.826, 0.0], [0.0, -0.0, 3.99613], [2.826, 2.826, 3.99613], [2.825328, -0.000307, 1.998065], [0.000672, 2.825693, 1.998065], [2.826672, 0.000307, 5.994196], [-0.000672, 2.826307, 5.994196]]}}, {"material": "Ba₀.₅Ca₀.₅HfO₃", "is_an_ordered_model_of_an_alloy": true, "strains_along_the_cell_vectors_in_the_plane_percent": [-2.11, -2.11], "principal_strains_in_the_plane_percent": [-2.11, -2.11], "strain_along_the_growth_percent": 2.32, "mean_bonds_A": {"Hf–O": 2.077}, "mean_B_O_B_angles_degrees": {"in the plane": 154.3, "across the plane": 158.9}, "electronic_permittivity_r2scan": 4.24, "share_of_exact_exchange": 0.236, "orbitals_of_the_edges_r2scan": {"valence": {"O 2p": 0.969, "Hf 4f": 0.008, "Ba 5p": 0.019}, "conduction": {"O 2p": 0.036, "Hf 5d": 0.963}}, "gap_eV": {"r²SCAN": 4.332, "HSE06": 5.373, "dielectric-dependent hybrid": 5.987, "that hybrid with spin–orbit coupling": 5.929}, "structure_before_relaxing_A": {"symbols": ["O", "O", "O", "O", "O", "O", "O", "O", "O", "O", "O", "O", "Hf", "Hf", "Hf", "Hf", "Ba", "Ca", "Ba", "Ca"], "cell": [[5.652, 0.0, 0.0], [0.0, 5.652, 0.0], [0.0, 0.0, 8.271307]], "positions": [[1.2717, 1.5543, -0.206774], [4.0977, 1.2717, 0.206774], [1.5543, 4.3803, -0.206774], [4.3803, 4.0977, 0.206774], [0.282611, 0.0, 2.067827], [2.543389, 2.826, 2.067827], [1.2717, 1.5543, 4.342428], [4.0977, 1.2717, 3.928879], [1.5543, 4.3803, 4.342428], [4.3803, 4.0977, 3.928879], [-0.282611, 0.0, 6.20348], [3.108611, 2.826, 6.20348], [0.0, 0.0, 0.0], [2.826, 2.826, 0.0], [0.0, 0.0, 4.135654], [2.826, 2.826, 4.135654], [2.826, 0.0, 2.067827], [0.0, 2.826, 2.067827], [2.826, 0.0, 6.20348], [0.0, 2.826, 6.20348]]}, "structure_after_relaxing_A": {"symbols": ["O", "O", "O", "O", "O", "O", "O", "O", "O", "O", "O", "O", "Hf", "Hf", "Hf", "Hf", "Ba", "Ca", "Ba", "Ca"], "cell": [[5.652, 0.0, 0.0], [0.0, 5.652, 0.0], [0.0, 0.0, 8.355132]], "positions": [[1.124108, 1.701891, 7.96351], [3.993271, 1.167271, 0.000278], [1.658729, 4.484729, 8.354855], [4.527892, 3.950109, 0.391622], [0.164871, 0.352251, 2.088783], [2.473436, 2.661456, 2.088783], [1.124108, 1.701891, 4.569188], [3.993271, 1.167271, 4.177289], [1.658729, 4.484729, 4.177844], [4.527892, 3.950109, 3.785944], [5.487129, -0.352251, 6.266349], [3.178564, 2.990544, 6.266349], [-0.0, -0.0, -0.0], [2.826, 2.826, -0.0], [-0.0, -0.0, 4.177566], [2.826, 2.826, 4.177566], [2.899041, -0.073188, 2.088783], [0.082537, 2.743222, 2.088783], [2.752959, 0.073188, 6.266349], [-0.082537, 2.908778, 6.266349]]}}], "superlattice": {"thicknesses_A": {"Ba₀.₅Ca₀.₅HfO₃": 23.0, "KNbO₃": 26.0}, "atoms_held": [1, 3, 6, 8, 11, 14, 17, 20, 23, 26, 29, 31, 34, 36, 39, 42, 45, 48, 51, 53, 56, 59, 63, 66, 70, 73, 76, 79, 82, 85, 89, 92, 95, 98, 102, 105, 108, 111, 115, 118], "structure_before_relaxing_A": {"symbols": ["O", "O", "O", "O", "O", "O", "O", "O", "O", "O", "O", "O", "O", "O", "O", "O", "O", "O", "O", "O", "O", "O", "O", "O", "O", "O", "O", "O", "O", "O", "O", "O", "O", "Hf", "Hf", "Hf", "Hf", "Hf", "Hf", "Hf", "Hf", "Hf", "Hf", "Hf", "Ba", "Ba", "Ba", "Ca", "Ca", "Ca", "Ba", "Ba", "Ca", "Ca", "Ca", "O", "O", "O", "O", "O", "O", "O", "O", "O", "O", "O", "O", "O", "O", "O", "O", "O", "O", "O", "O", "O", "O", "O", "O", "O", "O", "O", "O", "O", "O", "O", "O", "O", "O", "O", "O", "O", "O", "O", "Nb", "Nb", "Nb", "Nb", "Nb", "Nb", "Nb", "Nb", "Nb", "Nb", "Nb", "Nb", "Nb", "K", "K", "K", "K", "K", "K", "K", "K", "K", "K", "K", "K", "K"], "cell": [[5.652, 0.0, 0.0], [0.0, 5.652, 0.0], [0.0, 0.0, 48.951461]], "positions": [[1.124108, 1.701891, 48.559839], [1.124108, 1.701891, 7.96351], [1.124108, 1.701891, 16.318642], [3.993271, 1.167271, 8.35541], [3.993271, 1.167271, 16.710542], [1.658729, 4.484729, 48.951184], [1.658729, 4.484729, 8.354855], [1.658729, 4.484729, 16.709987], [4.527892, 3.950109, 8.746754], [4.527892, 3.950109, 17.101886], [0.164871, 0.352251, 2.088783], [0.164871, 0.352251, 10.443915], [0.164871, 0.352251, 18.799047], [2.473436, 2.661456, 2.088783], [2.473436, 2.661456, 10.443915], [2.473436, 2.661456, 18.799047], [1.124108, 1.701891, 4.569188], [1.124108, 1.701891, 12.92432], [1.124108, 1.701891, 21.279452], [3.993271, 1.167271, 4.177289], [3.993271, 1.167271, 12.532421], [3.993271, 1.167271, 20.887553], [1.658729, 4.484729, 4.177844], [1.658729, 4.484729, 12.532976], [1.658729, 4.484729, 20.888108], [4.527892, 3.950109, 3.785944], [4.527892, 3.950109, 12.141076], [4.527892, 3.950109, 20.496208], [5.487129, 5.299749, 6.266349], [5.487129, 5.299749, 14.621481], [3.178564, 2.990544, 6.266349], [3.178564, 2.990544, 14.621481], [3.178564, 2.990544, 22.976613], [-0.0, 0.0, -0.0], [-0.0, 0.0, 8.355132], [-0.0, 0.0, 16.710264], [2.826, 2.826, 8.355132], [2.826, 2.826, 16.710264], [-0.0, 0.0, 4.177566], [-0.0, 0.0, 12.532698], [-0.0, 0.0, 20.88783], [2.826, 2.826, 4.177566], [2.826, 2.826, 12.532698], [2.826, 2.826, 20.88783], [2.899041, 5.578812, 2.088783], [2.899041, 5.578812, 10.443915], [2.899041, 5.578812, 18.799047], [0.082537, 2.743222, 2.088783], [0.082537, 2.743222, 10.443915], [0.082537, 2.743222, 18.799047], [2.752959, 0.073188, 6.266349], [2.752959, 0.073188, 14.621481], [5.569463, 2.908778, 6.266349], [5.569463, 2.908778, 14.621481], [5.569463, 2.908778, 22.976613], [1.413109, 1.412932, 24.974458], [1.413109, 1.412932, 32.966719], [1.413109, 1.412932, 40.95898], [4.239109, 1.413068, 24.974898], [4.239109, 1.413068, 32.967159], [4.239109, 1.413068, 40.95942], [4.239109, 1.413068, 0.00022], [1.412891, 4.238932, 24.974458], [1.412891, 4.238932, 32.966719], [1.412891, 4.238932, 40.95898], [4.238891, 4.239068, 24.974898], [4.238891, 4.239068, 32.967159], [4.238891, 4.239068, 40.95942], [4.238891, 4.239068, 0.00022], [5.651492, 5.651653, 26.972743], [5.651492, 5.651653, 34.965004], [5.651492, 5.651653, 42.957265], [2.826508, 2.825653, 26.972743], [2.826508, 2.825653, 34.965004], [2.826508, 2.825653, 42.957265], [1.413109, 1.412932, 28.971028], [1.413109, 1.412932, 36.963289], [1.413109, 1.412932, 44.95555], [4.239109, 1.413068, 28.970588], [4.239109, 1.413068, 36.962849], [4.239109, 1.413068, 44.95511], [1.412891, 4.238932, 28.971028], [1.412891, 4.238932, 36.963289], [1.412891, 4.238932, 44.95555], [4.238891, 4.239068, 28.970588], [4.238891, 4.239068, 36.962849], [4.238891, 4.239068, 44.95511], [0.000508, 0.000347, 22.976613], [0.000508, 0.000347, 30.968874], [0.000508, 0.000347, 38.961135], [0.000508, 0.000347, 46.953396], [2.825492, 2.826347, 30.968874], [2.825492, 2.826347, 38.961135], [2.825492, 2.826347, 46.953396], [-0.0, -0.0, 24.974678], [-0.0, -0.0, 32.966939], [-0.0, -0.0, 40.9592], [2.826, 2.826, 24.974678], [2.826, 2.826, 32.966939], [2.826, 2.826, 40.9592], [2.826, 2.826, 0.0], [-0.0, -0.0, 28.970808], [-0.0, -0.0, 36.963069], [-0.0, -0.0, 44.95533], [2.826, 2.826, 28.970808], [2.826, 2.826, 36.963069], [2.826, 2.826, 44.95533], [2.825328, 5.651693, 26.972743], [2.825328, 5.651693, 34.965004], [2.825328, 5.651693, 42.957265], [0.000672, 2.825693, 26.972743], [0.000672, 2.825693, 34.965004], [0.000672, 2.825693, 42.957265], [2.826672, 0.000307, 22.976613], [2.826672, 0.000307, 30.968874], [2.826672, 0.000307, 38.961135], [2.826672, 0.000307, 46.953396], [5.651328, 2.826307, 30.968874], [5.651328, 2.826307, 38.961135], [5.651328, 2.826307, 46.953396]]}, "structure_after_relaxing_A": {"symbols": ["O", "O", "O", "O", "O", "O", "O", "O", "O", "O", "O", "O", "O", "O", "O", "O", "O", "O", "O", "O", "O", "O", "O", "O", "O", "O", "O", "O", "O", "O", "O", "O", "O", "Hf", "Hf", "Hf", "Hf", "Hf", "Hf", "Hf", "Hf", "Hf", "Hf", "Hf", "Ba", "Ba", "Ba", "Ca", "Ca", "Ca", "Ba", "Ba", "Ca", "Ca", "Ca", "O", "O", "O", "O", "O", "O", "O", "O", "O", "O", "O", "O", "O", "O", "O", "O", "O", "O", "O", "O", "O", "O", "O", "O", "O", "O", "O", "O", "O", "O", "O", "O", "O", "O", "O", "O", "O", "O", "O", "Nb", "Nb", "Nb", "Nb", "Nb", "Nb", "Nb", "Nb", "Nb", "Nb", "Nb", "Nb", "Nb", "K", "K", "K", "K", "K", "K", "K", "K", "K", "K", "K", "K", "K"], "cell": [[5.652, 0.0, 0.0], [0.0, 5.652, 0.0], [0.0, 0.0, 48.951461]], "positions": [[1.577855, 1.308311, 48.896076], [1.124108, 1.701891, 7.96351], [1.126182, 1.702208, 16.321421], [3.993271, 1.167271, 8.35541], [3.986368, 1.166428, 16.713398], [1.313361, 4.073987, 49.138965], [1.658729, 4.484729, 8.354855], [1.661664, 4.493664, 16.725026], [4.527892, 3.950109, 8.746754], [4.527578, 3.952661, 17.126975], [0.131713, 0.281468, 2.117054], [0.164871, 0.352251, 10.443915], [0.141495, 0.358866, 18.81509], [2.565256, 2.696062, 2.090489], [2.473436, 2.661456, 10.443915], [2.480269, 2.668578, 18.816088], [1.128153, 1.698319, 4.52904], [1.124108, 1.701891, 12.92432], [1.046473, 1.775944, 21.238424], [3.98173, 1.138094, 4.18357], [3.993271, 1.167271, 12.532421], [3.983365, 1.206982, 20.931597], [1.68374, 4.491212, 4.18037], [1.658729, 4.484729, 12.532976], [1.629408, 4.50323, 20.877474], [4.571126, 3.906904, 3.806636], [4.527892, 3.950109, 12.141076], [4.513785, 3.960151, 20.624819], [5.491088, 5.295372, 6.271747], [5.487129, 5.299749, 14.621481], [3.181425, 2.985842, 6.26619], [3.178564, 2.990544, 14.621481], [3.063075, 2.960933, 23.014873], [0.005876, -0.00876, 0.045122], [0.0, 0.0, 8.355132], [-0.003087, 0.00506, 16.71626], [2.826, 2.826, 8.355132], [2.824705, 2.830593, 16.716256], [-0.005353, -0.017675, 4.190125], [0.0, 0.0, 12.532698], [-0.002007, 0.038745, 20.893687], [2.844126, 2.829209, 4.17794], [2.826, 2.826, 12.532698], [2.771182, 2.825914, 20.895201], [2.850107, 5.620609, 2.080769], [2.899041, 5.578812, 10.443915], [2.899658, 5.586555, 18.829948], [0.088022, 2.729429, 2.052597], [0.082537, 2.743222, 10.443915], [0.067358, 2.764179, 18.873924], [2.750071, 0.074722, 6.270846], [2.752959, 0.073188, 14.621481], [5.573372, 2.903741, 6.24898], [5.569463, 2.908778, 14.621481], [5.449226, 2.937078, 22.848777], [1.416922, 1.445325, 24.803008], [1.413109, 1.412932, 32.966719], [1.416792, 1.378407, 40.954618], [4.314949, 1.447002, 24.882452], [4.239109, 1.413068, 32.967159], [4.23295, 1.378521, 40.959283], [4.336582, 1.576862, 0.197568], [1.429419, 4.225407, 24.942826], [1.412891, 4.238932, 32.966719], [1.413105, 4.197622, 40.960557], [4.27517, 4.234716, 25.073399], [4.238891, 4.239068, 32.967159], [4.235271, 4.197405, 40.965342], [4.149312, 4.25837, 0.237667], [5.696886, 5.702726, 26.962316], [5.651492, 5.651653, 34.965004], [5.65675, 5.66324, 42.944424], [2.816282, 2.782094, 26.946857], [2.826508, 2.825653, 34.965004], [2.813978, 2.817471, 42.968952], [1.415819, 1.446692, 28.983971], [1.413109, 1.412932, 36.963289], [1.413863, 1.454677, 44.984251], [4.238003, 1.443489, 28.965678], [4.239109, 1.413068, 36.962849], [4.230567, 1.452325, 44.959535], [1.414885, 4.268652, 28.952739], [1.412891, 4.238932, 36.963289], [1.414777, 4.273917, 44.960754], [4.240787, 4.27315, 28.933302], [4.238891, 4.239068, 36.962849], [4.233367, 4.268402, 44.926319], [-0.087745, -0.262001, 23.004442], [-0.001478, 0.002991, 30.963745], [0.000508, 0.000347, 38.961135], [-0.050728, -0.006002, 46.91728], [2.833092, 2.842477, 30.963337], [2.825492, 2.826347, 38.961135], [2.859444, 2.885895, 46.993909], [-0.124654, -0.012076, 24.940679], [0.0, 0.0, 32.966939], [-0.000711, 0.116745, 40.976544], [2.711273, 2.835923, 24.937969], [2.826, 2.826, 32.966939], [2.823807, 2.936891, 40.941124], [2.813501, 2.795614, -0.002665], [-0.000711, -0.121897, 28.953071], [0.0, 0.0, 36.963069], [-0.004476, -0.121179, 44.985527], [2.82161, 2.69901, 28.960725], [2.826, 2.826, 36.963069], [2.826757, 2.714412, 44.925531], [2.797765, 5.620063, 26.96307], [2.825328, 5.651693, 34.965004], [2.823175, 5.649598, 42.953064], [-0.024458, 2.791323, 26.969373], [0.000672, 2.825693, 34.965004], [-0.001271, 2.828127, 42.956156], [2.754488, 0.035971, 22.961533], [2.826844, -0.029966, 30.973418], [2.826672, 0.000307, 38.961135], [2.828275, -0.038172, 46.932479], [5.651319, 2.79841, 30.974575], [5.651328, 2.826307, 38.961135], [5.654742, 2.787712, 46.966316]]}}, "run_times": ["r²SCAN relaxation of a strained layer in the DFT code, 4 runs (20 atoms): 16 to 124 s each on 16 vCPUs (AMD EPYC, Intel Xeon).", "r²SCAN bands and permittivity of a strained layer in the DFT code, 2 runs (20 atoms): 78 to 95 s each on 16 vCPUs (AMD EPYC, Intel Xeon).", "r²SCAN, HSE06, dielectric-dependent hybrid and spin–orbit levels of a strained layer in the DFT code, 2 runs (20 atoms): 92 to 196 s each on 16 vCPUs (AMD EPYC).", "r²SCAN relaxation of the superlattice (120 atoms): 954 s on 16 vCPUs (Intel Xeon)."]}